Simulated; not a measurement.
{"formula": "CdTe", "space_group": "P6_3mc", "property": "second-order optical susceptibility", "method": {"name": "r²SCAN perturbation theory to third order, for the electrons at low frequency with the ions held, on the structure from r²SCAN+rVV10", "program": "The DFT code, with our own scripts for the figures over directions", "known_error": "In our tests on CdTe, ZnGeP₂, GaAs and ZnO, whose gaps in r²SCAN are under 1.5 eV, the largest entries were 1.2, 1.2, 1.35 and 3.2 times those measured with infrared light (ZnO's by Zu et al., arXiv:2304.14532), and a smaller entry was far rougher."}, "notes": ["The response has local fields but no excitons, and keeps r²SCAN's own gap, which is about 1.3 eV on its k-mesh, though a mesh can miss the band edges.", "d is half of χ⁽²⁾, in Voigt's notation with x along a and z along c. Symmetry, and Kleinman's at low frequency, gives the entries that aren't listed, and all change sign in the inverted crystal.", "A powder's d is Kurtz and Perry's root mean square over orientations, which ignores phase matching. The largest d is a size, without its sign.", "Miller's ratio is the powder's d over the cube of the mean linear susceptibility.", "The values leave out spin–orbit coupling.", "The remaining notes are on the crystal's structure and ground state.", "The gap in r²SCAN+rVV10 is typically 20 to 30% too narrow, by our tests.", "With spin–orbit coupling a gap in r²SCAN+rVV10 is usually too narrow, so it needn't be nearer the real one than the gap without."], "caution": "Some of these results are doubtful; see the notes after them.", "structure": {"cell": {"a": 4.605, "c": 7.55}, "sites": [["Cd", "2b", "1/3", "2/3", 0], ["Te", "2b", "1/3", "2/3", 0.3742]], "relaxed_in": "r²SCAN+rVV10", "starting_structure": "a calculated one from the Materials Project"}, "values": {"powder_d_pm_per_V": 34.7, "largest_d_with_pump_and_harmonic_polarised_alike_pm_per_V": 70.7, "light_polarised_for_that_d": "along c", "d_pm_per_V": {"d33": 70.7, "d31": -28.9}, "refractive_indices_for_light_polarised": {"across c": 2.689, "along c": 2.711}, "miller_ratio_pm_per_V": 0.141}, "measured": ["Measured on CdTe (F-43m): refractive index 2.74 (single crystal, average index).", "Measured on CdTe (F-43m): refractive index 2.67 (infrared).", "Measured on CdTe (F-43m): refractive index 2.75 (at 1400 nm).", "Measured on CdTe (F-43m): refractive index 2.6 (approximate).", "Measured on CdTe (F-43m): refractive index 2.84 (at 1000 nm, 295 K)."], "ground_state": {"method": "r²SCAN+rVV10", "program": "dft", "energy_above_hull_meV_per_atom": 0, "magnetic_order": "none"}, "notes_on_the_results": {"notes": ["The k-points, the basis and the real-space grids leave an error of up to about 17% of the largest entry of χ⁽²⁾. That is the program's own bound, whose part from the k-points was 2 to 25 times the true error in our tests."]}, "run_times": {"this_property": ["r²SCAN DFPT Raman tensors and χ⁽²⁾ with their ground state, 2 runs (4 atoms, 1,568-point k-mesh for the field's response in a reduced basis): 2.0 min (75 k-points) and 2.0 min (196 k-points) on one H100 GPU."]}}